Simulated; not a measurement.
{"formula": "C10H18CuN4O14P4", "space_group": "P-1", "property": "effective masses", "method": {"name": "r²SCAN+rVV10 without spin–orbit coupling or phonons, as the bare bands' conductivity masses, averaged over each edge's carriers at 300 K", "program": "The DFT code and BoltzTraP2 26.3.1"}, "notes": ["A carrier's mass is the harmonic mean over directions.", "The distance to the next band is the least at one k-point, among the states within 0.1 eV of the edge.", "A density-of-states mass is that of one band with both spins which would hold as many carriers.", "The moments are held in their order, which a real crystal may have lost at 300 K. Another order, even of nearly the same energy, can halve or double a heavy mass.", "Values are capped at 50 mₑ. A heavier mass is only rough, and the interpolation's noise can make it far too light.", "Coordinates of k are in the reciprocal axes of the conventional cell.", "The remaining notes are on the crystal's structure and ground state.", "r²SCAN binds monovalent Cu in oxides too weakly against divalent Cu and the metal, by about 0.1 eV for each Cu atom in our test against measurement. So it makes Cu₂O unstable against CuO and Cu, though the real one is stable.", "Without a U, the gap in r²SCAN+rVV10 of a compound with moments on an open d shell can be several times too narrow.", "r²SCAN+rVV10 can choose the wrong magnetic order, or give one to a crystal that really has none."], "caution": "Some of these results are doubtful; see the notes after them.", "values": {"electron_mass_mₑ": "over 50", "electron_masses_by_direction_mₑ": {"at 3° from [1−10]": "over 50", "at 22° from [11−1]": "over 50", "at 13° from [101]": "over 50"}, "electron_density_of_states_mass_mₑ": 13, "effective_density_of_conduction_states_at_300_K_per_cm3": 1.2e+21, "conduction_bottom_at": "zone-boundary point k = (0, 0.5, 0.5)", "distance_to_the_next_conduction_band_of_its_spin_eV": 2.64, "distance_to_the_conduction_bottom_of_the_other_spin_eV": 2.66, "hole_mass_mₑ": 13, "hole_masses_by_direction_mₑ": {"at 19° from [1−1−1]": 7.2, "at 10° from [01−1]": 12, "at 27° from [111]": "over 50"}, "hole_density_of_states_mass_mₑ": 5.7, "effective_density_of_valence_states_at_300_K_per_cm3": 3.5e+20, "valence_top_at": "zone-boundary point k = (0, 0, 0.5)", "distance_to_the_next_valence_band_of_its_spin_eV": 0.1, "distance_to_the_valence_top_of_the_other_spin_eV": 0.1}, "structure": {"cell": {"a": 5.929, "b": 8.4, "c": 9.969, "alpha": 81.32, "beta": 79.11, "gamma": 82.5}, "sites": [["N", "2i", 0.0936, 0.628, 0.275], ["N", "2i", 0.227, 0.3791, 0.3236], ["H", "2i", 0.0059, 0.7308, 0.2295], ["H", "2i", 0.0499, 0.4489, 0.1517], ["H", "2i", 0.1923, 0.1751, 0.2398], ["H", "2i", 0.1981, 0.7252, 0.4376], ["H", "2i", 0.2406, 0.1398, 0.4132], ["H", "2i", 0.3644, 0.4018, 0.5029], ["H", "2i", 0.3957, 0.4438, 0.9213], ["H", "2i", 0.3931, 0.8441, 0.5473], ["H", "2i", 0.4662, 0.8398, 0.0952], ["Cu", "1a", 0, 0, 0], ["C", "2i", 0.1147, 0.4815, 0.2365], ["C", "2i", 0.1949, 0.6201, 0.3889], ["C", "2i", 0.2798, 0.4632, 0.4201], ["C", "2i", 0.2905, 0.2077, 0.3117], ["C", "2i", 0.4483, 0.8333, 0.7361], ["P", "2i", 0.3395, 0.7133, 0.9], ["P", "2i", 0.3998, 0.0526, 0.7498], ["O", "2i", 0.0954, 0.7838, 0.9524], ["O", "2i", 0.1542, 0.0954, 0.8254], ["O", "2i", 0.3143, 0.8034, 0.6405], ["O", "2i", 0.3274, 0.5411, 0.862], ["O", "2i", 0.4194, 0.9262, 0.1586], ["O", "2i", 0.4436, 0.1413, 0.6076], ["O", "2i", 0.4888, 0.2924, 0.0036]], "relaxed_in": "r²SCAN+rVV10", "starting_structure": "a measured one from the Crystallography Open Database"}, "ground_state": {"method": "r²SCAN+rVV10", "program": "dft", "energy_above_hull_meV_per_atom": 211, "magnetic_order": "ferromagnetic", "kind_of_order_is_decided_in_this_method": false}, "notes_on_the_results": {"notes": ["Electrons, whose edge lies at the zone-boundary point k = (0, 0.5, 0.5): 56 mₑ at 3° from [1−10], 1000 at 22° from [11−1] and 1700 at 13° from [101], with a harmonic mean of 150. Their density-of-states mass, that of one band with both spins which would hold as many carriers as all their valleys do, is 13.4 mₑ. At the edge's own wavevector, the next band of its spin lies 2.72 eV higher. Among the states within 0.1 eV of the edge, that vertical distance falls to about 2.64 eV. The other spin's edge lies about 2.66 eV higher.", "Holes, whose edge lies at the zone-boundary point k = (0, 0, 0.5): 7.17 mₑ at 19° from [1−1−1], 11.5 at 10° from [01−1] and 160 at 27° from [111], with a harmonic mean of 12.9. Their density-of-states mass, that of one band with both spins which would hold as many carriers as all their valleys do, is 5.75 mₑ. At the edge's own wavevector, the next band of its spin lies 0.14 eV lower. Among the states within 0.1 eV of the edge, that vertical distance falls to about 0.10 eV. The other spin's edge lies about 0.10 eV lower.", "The gap of these bands, 2.04 eV, is well under HSE06's, 3.91, but HSE06 can overstate the gaps of such compounds, so either may be the nearer.", "The remaining notes are on the crystal's structure and ground state.", "The magnetic order is undecided, since the lowest states are too close to rank with confidence."], "on_the_method": {"known_error": "We have no test on magnets or on crystals of molecules or on bands as narrow as its electrons' and holes', whose masses depend strongly on the functional, and whose real carriers often hop as small polarons."}}, "run_times": {"this_property": ["r²SCAN+rVV10 single point with band energies, 4 runs (51 atoms, 96 k-points, spin-polarised): from 55 s (bands at 62 k-points) to 1.9 min (bands at 248 k-points) on 16 vCPUs (AMD EPYC), summing to 6.0 min.", "BoltzTraP2, band interpolation and Boltzmann transport (51 atoms, 8 bands, 270 irreducible k-points): 3 s on 4 vCPUs (Intel Xeon).", "Together these used 96 vCPU-minutes."]}}